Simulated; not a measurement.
{"formula": "PdBr2", "space_group": "C2/c", "property": "Seebeck coefficient against doping and temperature", "of": {"carriers": "electrons"}, "method": {"name": "Boltzmann equation at a constant relaxation time, on HSE06's bands with spin–orbit coupling, as our own script fitted them to its levels and r²SCAN's", "program": "The DFT code and BoltzTraP2 26.3.1", "known_error": "In our tests on 16 doped crystals with gaps under 1 eV in r²SCAN, it missed 66 measured coefficients by 20 μV/K in the median, and nine in ten by under 70."}, "notes": ["BoltzTraP2 interpolated the bands from 515 k-points that symmetry leaves distinct, and misses further points near the edges by about 1 meV.", "Each mass is that of one parabolic band with as many electrons and the same conductivity or Seebeck coefficient.", "The values without an axis are for grains of all orientations side by side. In so low a symmetry the axes are the conductivity's principal ones, which are found anew at each doping and temperature.", "While one sign of carrier conducts, the coefficient depends on how the relaxation time changes with energy, and not on its length. The second set of values has scattering in proportion to the density of states, which in doped crystals missed measurements by more, nearly always falling short, and sometimes had the wrong sign.", "Doping only moves the Fermi level in the static crystal's bands, which is crude at 10²¹ per cm³. Phonon drag and polarons are left out, and whether the crystal can be so doped or so heated isn't calculated.", "The remaining notes are on the crystal's structure and ground state.", "A real form can lie above another if it is made at high pressure or temperature. DFT can also misrank two forms, as r²SCAN puts rutile above anatase, and hcp Co above bcc."], "caution": "Some of these results are doubtful; see the notes after them.", "values": {"net_doping_per_cm3": [1e+18, 1e+19, 1e+20, 1e+21], "seebeck_coefficient_microvolt_per_K": {"300 K": [-531, -334, -155, -56], "600 K": [-639, -442, -252, -107], "900 K": [-707, -509, -315, -146]}, "seebeck_coefficient_with_scattering_by_density_of_states_microvolt_per_K": {"300 K": [-474, -278, -103, -17], "600 K": [-568, -370, -181, -38], "900 K": [-627, -429, -235, -68]}, "seebeck_coefficient_by_axis_microvolt_per_K": {"best conducting": {"300 K": [-529, -333, -154, -58], "600 K": [-639, -442, -252, -110], "900 K": [-709, -511, -317, -150]}, "second": {"300 K": [-533, -337, -158, -54], "600 K": [-640, -443, -252, -100], "900 K": [-703, -505, -310, -137]}, "third": {"300 K": [-528, -332, -154, -53], "600 K": [-636, -438, -249, -112], "900 K": [-708, -510, -317, -154]}}, "conductivity_over_relaxation_time_1e18_per_ohm_m_s": {"300 K": [0.042, 0.42, 3.9, 32], "600 K": [0.036, 0.36, 3.5, 29], "900 K": [0.031, 0.31, 3.0, 26]}, "conductivity_over_relaxation_time_by_axis_1e18_per_ohm_m_s": {"best conducting": {"300 K": [0.075, 0.75, 6.9, 57], "600 K": [0.064, 0.64, 6.2, 53], "900 K": [0.055, 0.55, 5.4, 46]}, "second": {"300 K": [0.042, 0.41, 3.9, 33], "600 K": [0.036, 0.36, 3.5, 29], "900 K": [0.031, 0.31, 3.0, 25]}, "third": {"300 K": [0.009, 0.089, 0.82, 6.1], "600 K": [0.0075, 0.075, 0.72, 5.8], "900 K": [0.0064, 0.064, 0.62, 5.3]}}, "undoped_seebeck_coefficient_microvolt_per_K": {"900 K": -590}, "undoped_seebeck_coefficient_with_scattering_by_density_of_states_microvolt_per_K": {"900 K": -652}, "undoped_seebeck_coefficient_by_axis_microvolt_per_K": {"best conducting": {"900 K": -907}, "second": {"900 K": -763}, "third": {"900 K": 560}}, "undoped_conductivity_over_relaxation_time_1e18_per_ohm_m_s": {"900 K": 0.0001}, "undoped_conductivity_over_relaxation_time_by_axis_1e18_per_ohm_m_s": {"best conducting": {"900 K": 0.00016}, "second": {"900 K": 9.5e-05}, "third": {"900 K": 5.8e-05}}, "undoped_carriers_of_each_sign_per_cm3": {"900 K": 2500000000000000.0}, "fermi_level_above_the_conduction_band_bottom_eV": {"300 K": [-0.1, -0.04, 0.04, 0.21], "600 K": [-0.25, -0.13, 0.0, 0.19], "900 K": [-0.44, -0.26, -0.08, 0.15]}, "conductivity_mass_in_electron_masses": {"300 K": [0.67, 0.68, 0.73, 0.88], "600 K": [0.78, 0.79, 0.81, 0.96], "900 K": [0.92, 0.92, 0.94, 1.1]}, "seebeck_mass_in_electron_masses": {"300 K": [1.3, 1.3, 1.4, 1.9], "600 K": [1.5, 1.6, 1.6, 2.0], "900 K": [1.7, 1.7, 1.8, 2.0]}, "highest_power_factor_over_relaxation_time_1e10_W_per_m_K2_s": {"300 K": 10, "600 K": 34, "900 K": 55}, "doping_at_that_power_factor_per_cm3": {"300 K": 6e+20, "600 K": 9e+20, "900 K": 1e+21}, "seebeck_coefficient_at_that_power_factor_microvolt_per_K": {"300 K": -74, "600 K": -114, "900 K": -148}, "with_a_coefficient_of_at_least_100_microvolt_per_K": {"highest_power_factor_over_relaxation_time_1e10_W_per_m_K2_s": {"300 K": 10}, "doping_at_that_power_factor_per_cm3": {"300 K": 3e+20}, "seebeck_coefficient_at_that_power_factor_microvolt_per_K": {"300 K": -100}}, "gap_of_these_bands_eV": 1.84}, "structure": {"cell": {"a": 12.847, "b": 3.917, "c": 6.519, "beta": 101.44}, "sites": [["Pd", "4a", 0, 0, 0], ["Br", "8f", 0.1327, 0.1881, 0.3019]], "relaxed_in": "r²SCAN+rVV10", "starting_structure": "a calculated one from the Materials Project"}, "ground_state": {"method": "r²SCAN+rVV10", "program": "dft", "energy_above_hull_meV_per_atom": 21, "magnetic_order": "none"}, "notes_on_the_results": {"notes": ["The bands are r²SCAN's, corrected by a fit to HSE06's own levels at 60 k-points. Near the edges the fit misses a point that is left out of it by about 6 meV, on average.", "The bands have a gap of 1.84 eV, against a gap of 0.77 eV in r²SCAN with spin–orbit coupling.", "Within 0.3 eV of their bottom, the conduction bands have minima at a point near k = (0.85, 0, −0.53) (2 valleys). Here k is in the reciprocal axes of the conventional cell. Valleys with a barrier of under 15 meV between them count as one.", "The undoped values hang on the gap, and the coefficient above all on the assumption that electrons and holes have the same relaxation time. At 900 K they hold only for a perfect crystal, since a real one's defects can outnumber so few carriers. At 900 K the coefficient can be tens of μV/K off, since the sums count no state over 18 kT from the Fermi level. At 300 and 600 K the gap is too wide for the sums to give them.", "The highest power factor is sought among the dopings of 10¹⁷ to 10²¹ per cm³ that give the coefficient the carriers' own sign, and leave the Fermi level within 0.5 eV of the gap. At 300 K its coefficient is under 100 μV/K in size, so the carriers' own conduction of heat would leave a poor thermoelectric.", "The remaining notes are on the crystal's structure and ground state.", "The crystal lies 21 meV per atom above another structure of this formula, one built by analogy with a form of PdI₂, in space group P2_1/c.", "In our tests on compounds of Rh, Ir, Pd, Pt or Au with oxygen or a halogen, so narrow a gap in r²SCAN+rVV10 was typically 45 to 65% narrower than HSE06's, which may itself be too wide."]}, "run_times": {"this_property": ["r²SCAN single point, 2 runs (6 atoms): 7 s (72 k-points) and 9 s (240 k-points) on 4 vCPUs (AMD EPYC).", "r²SCAN single point with band energies (6 atoms, 128 k-points, bands at 226 k-points): 8 s on 16 vCPUs (AMD EPYC).", "r²SCAN single point with band energies, 2 runs (6 atoms, 128 k-points): 7 s (bands at 15 k-points) and 9 s (bands at 40 k-points) on 4 vCPUs (AMD EPYC).", "r²SCAN+SOC single point with band energies, 8 runs (6 atoms, 128 k-points): from 5 s (bands at 10 k-points) to 29 s (bands at 182 k-points) on 16 vCPUs, summing to 2.2 min.", "Gaussian-process model of a hybrid's correction to the bands, 3 runs: 3 to 4 s each on 4 vCPUs (AMD EPYC), summing to 10 s.", "HSE06+SOC single point with band energies, 2 runs (6 atoms, 36 k-points, light settings): 56 s (bands at 20 k-points) and 2.0 min (bands at 27 k-points) on 16 vCPUs (Intel Xeon).", "BoltzTraP2, band interpolation and Boltzmann transport (6 atoms, 8 bands, 515 irreducible k-points): 32 s on 4 vCPUs (AMD EPYC).", "BoltzTraP2, band interpolation and search for valleys (6 atoms, 8 bands, 515 irreducible k-points): 27 s on 4 vCPUs (AMD EPYC).", "Together these used 92 vCPU-minutes."]}}